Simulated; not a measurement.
{"film": "amorphous In–Zn oxide (In:Zn = 5:1)", "defect": "an oxygen vacancy", "method": "Plane-wave PAW DFT in VASP 6.6.1, with the potentials In_d, Ga_d_GW, Zn, O and H, at 450 eV, in a periodic amorphous cell of about 72 metal atoms, made self-consistent at the one k-point (¼, ¼, ¼). Each run begins with a rough one in PBEsol, which in a charged cell gives a BRMIX warning, as it starts from neutral atoms. Every run is a single point at a structure that r²SCAN relaxed in our DFT code, in a cell that a learned potential had quenched. A defect's structure is a minimum from a search about one site. It needn't be the lowest there, nor its charge the stable one. The cell has one defect for about 100 O, and a uniform background cancels any charge. Its O are matched to the perfect film's by the least movement, which also names any vacant site, and a distance from the defect is from the nearest of that site and its H. r²SCAN and LAK are meta-GGAs, and HSE06 is a screened hybrid. A quadrupole coupling, as NMR sees it, is C_Q = eQV_zz/h, where V_zz is the largest principal value in size of the electric field gradient at the nucleus, with the atoms at rest and no spin. η is that tensor's asymmetry, from 0 to 1, and near 1 the sign of C_Q means little. Q is 2.85783 for ²H, −25.58 for ¹⁷O, 772 for ¹¹⁵In, 107 for ⁷¹Ga and 122 for ⁶⁷Zn, in mb (Pyykkö, Mol. Phys. 116, 1328, 2018), the last good to 8%. The cores are frozen, so their polarisation is left out. The atoms described are any H, any hydroxyl's O, the nearest metal to any H on metal and, where electrons are trapped, the nearby metal or pair of metals whose spheres gain most s electrons in r²SCAN. Beside an H, those must also match the metals that hold the electrons in our DFT code. If that leaves no O or no metal, the most changed one is added, which is that within 4 Å whose 1s level the defect moves most, up or down. In, Ga and Zn count as bonded to O within 2.65, 2.35 and 2.5 Å, and to H within 2.45, 2.2 and 2.25, and H to O within 1.3.", "film's_making": "The film is modelled by 7 cubic, periodic and stoichiometric cells of 174 atoms, with no surface and no hydrogen of their own. A learned potential cooled each from a melt, at 30 K/ps from 1,900 to 700 K, at no pressure. Most compositions were cooled more slowly, but those like this one then tend to crystallise. 1 more of this film's cells was dropped for beginning to crystallise. r²SCAN relaxed the cells to zero pressure, though a cube keeps a shear stress of about 1 GPa, and aged them: it put a vacancy (neutral, and +2) or a proton at each O, or a hydride beside each metal atom, relaxed, undid that and relaxed again, and kept any form that was over 0.04 eV lower with no O–O or metal–metal bond. A wider search can still find lower ones. A sputtered or ALD film isn't made so, and its structure may differ.", "known_errors": "Against PySCF's r²SCAN with all electrons in 11 small molecules, the gradients at In, Ga and Zn were on average 10 to 12% too small with the usual potentials, and 2 to 4% with semicore ones, which free the next s and p shells. With either they were about 4% too small at O, and 3% too large at H. In four cells of amorphous InGaZnO₄, semicore potentials raised In's by 10%, Ga's by 9% and Zn's by 4%. No value here is corrected for that. In five defects' cells with the usual potentials, a cutoff of 600 eV or four k-points moved an element's in r²SCAN by under 1% on average. No larger cell was tried, and no second code has repeated a film.", "lab_check": "Against seven measured couplings of Zn, Ga and O in crystalline oxides and hydroxides, r²SCAN's median miss was 20%, which misses our bar of 15%, LAK's 20% and HSE06's 18%. r²SCAN's were 20 to 26% too small at three Ga, 43% at the one Zn, and up to 17% too large at three O. With semicore potentials, which we tried afterwards, its median miss was 18%. We found none at In or H, or in a film.", "series": "Quadrupole couplings: oxygen vacancies in amorphous In–Zn oxide (In:Zn = 5:1)", "cell": {"name": "cell 2, site 84", "atoms_with_no_defect": "In60 Zn12 O102", "side_Å": 13.31, "film's_density_g/cm³": 6.63}, "charge": "+2", "metals_about_the_vacant_site_in_the_perfect_film": "In2Zn", "atoms_within_4_Å_of_the_defect_or_described_below,_by_their_numbers_in_this_cell,_xyz_in_Å": "the vacant site: 0.00 0.00 0.00; O 141: 0.79 1.47 -0.61; O 125: 0.99 -0.71 1.48; In 34: -1.21 -1.28 0.83; Zn 61: -0.85 0.91 -1.58; In 24: 2.20 -0.02 -0.31; O 113: -2.38 -0.06 -0.42; O 90: -0.52 -2.80 -0.39; In 10: 0.42 0.80 2.89; O 127: -1.55 -0.26 2.64; O 102: -0.30 0.18 -3.22; In 47: -0.16 3.22 0.32; O 131: -1.73 2.61 -1.02; O 132: 0.57 2.69 2.16; O 158: 3.16 -1.89 -0.39; O 98: 2.88 -0.01 -2.41; In 46: -3.55 1.70 0.10; O 154: -2.54 2.45 1.80", "about_this_form": ["This form is a minimum in r²SCAN, but not in HSE06. Relaxing it in HSE06 in our DFT code led to another structure, with a move of 0.6 Å. All values here, HSE06's included, are at r²SCAN's structure."], "nuclei": [{"nucleus": "¹⁷O of atom 125", "is": "the most changed O within 4 Å", "neighbours_(and_how_many_O_each_metal_has)": "In at 2.14 Å (6 O), In at 2.21 Å (5 O), In at 2.27 Å (5 O), In at 2.36 Å (5 O)", "from_the_defect_Å": 1.92, "in_the_perfect_film": "In at 2.09 Å (5 O), In at 2.13 Å (5 O), In at 2.20 Å (6 O), In at 2.28 Å (5 O)", "moved_from_there_Å": 1.09, "in_the_perfect_film_in_r²SCAN": {"C_Q_MHz": -2.99, "η": 0.94}, "C_Q_MHz": {"r²SCAN": -1.67, "LAK": -1.57, "HSE06": -1.77}, "η": {"r²SCAN": 0.3, "LAK": 0.34, "HSE06": 0.27}}, {"nucleus": "¹¹⁵In of atom 34", "is": "the most changed metal within 4 Å", "neighbours": "O at 2.07, 2.10, 2.11, 2.23 and 2.36 Å; nearest metal In at 3.10 Å", "from_the_defect_Å": 1.95, "in_the_perfect_film": "O at 2.06, 2.07, 2.09, 2.20 and 2.31 Å; nearest metal In at 3.17 Å", "moved_from_there_Å": 0.36, "in_the_perfect_film_in_r²SCAN": {"C_Q_MHz": 202, "η": 0.6}, "C_Q_MHz": {"r²SCAN": 280, "LAK": 277, "HSE06": 296}, "η": {"r²SCAN": 0.98, "LAK": 0.98, "HSE06": 0.98}}], "other_atoms_within_4_Å": {"columns": "the atom (and its neighbours), its distance from the defect in Å, C_Q in MHz in the perfect film in r²SCAN, the same here in r²SCAN, LAK and HSE06, and η here in r²SCAN", "rows": ["O 141 (In2Zn, was In3Zn) 1.77 2.23 -4.35 -4.00 -4.71 0.86", "Zn 61 (4 O) 2.02 -23.6 -24.9 -25.3 -26.2 0.84", "In 24 (5 O, was 6 O) 2.22 226 -307 -304 -327 0.75", "O 113 (In3Zn, was In3) 2.42 4.20 -2.52 -2.31 -2.78 0.50", "O 90 (In3) 2.88 4.54 4.78 4.35 5.02 0.35", "In 10 (6 O, was 5 O) 3.02 289 -213 -211 -225 0.99", "O 127 (In4) 3.07 3.28 3.07 2.82 3.30 0.49", "O 102 (InZn2) 3.23 5.03 4.83 4.29 5.09 0.43", "In 47 (5 O) 3.24 179 204 201 214 0.78", "O 131 (In3Zn) 3.29 1.98 2.46 2.37 2.57 0.53", "O 132 (In3) 3.50 5.23 4.97 4.58 5.25 0.35", "O 158 (In3) 3.70 5.25 5.28 4.85 5.54 0.46", "O 98 (In3Zn) 3.76 1.83 1.75 1.67 1.88 0.66", "In 46 (6 O, was 5 O) 3.94 -220 193 192 204 0.77", "O 154 (In3) 3.96 4.24 3.58 3.31 3.82 0.28"]}, "run_times": ["r²SCAN ground state, with core levels and field gradients, in VASP, 2 runs (173 to 174 atoms): 627 to 718 s each on 16 vCPUs (AMD EPYC).", "LAK ground state, with core levels and field gradients, in VASP (173 atoms): 1,116 s on 16 vCPUs (AMD EPYC).", "HSE06 ground state, with core levels and field gradients, in VASP (173 atoms): 3,416 s on 16 vCPUs (AMD EPYC)."]}